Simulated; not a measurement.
{"stack_from_the_bottom_up": "Mo(110) | about 7.5 C atoms per nm² | NiAl(110)", "subject": "The electrical resistance and the adhesion of a join that holds foreign atoms, such as an etch, a precursor or the air leaves, as at the floor of a via in a chip's wiring.", "series": ["Mo(110) | about 7.5 C atoms per nm² | another conductor (what changes is that conductor, and with it the match of the lattices)", "NiAl(110) | about 7.5 C atoms per nm² | another conductor (what changes is that conductor, and with it the match of the lattices)", "About 7.5 foreign atoms per nm² between Mo(110) and NiAl(110) (what changes is their element)"], "method": {"structure": "Plane-wave PAW r²SCAN in our DFT code, at 0 K, with a smooth cutoff centred on 480 eV and no spin–orbit coupling. The slab has 110 atoms and 66 Å², with vacuum beyond it and a dipole correction. Its crystals share one plane lattice, at which each bulk was relaxed along the normal. Each lead's outer planes keep that bulk's spacing, and the upper ones move as one block. The rest was relaxed with 12 k-points in the plane and 0.2 eV of Gaussian smearing, without spin.", "search": "The learned potentials PET-MAD-XS and PET-MAD proposed forms, in 1,575 relaxations and short anneals. Those varied each crystal's translation and twin, the foreign atoms' places, those of a compound's unlike atoms, and the number of each lead's atoms at its face (by whole formula units), which come from or go to its bulk. 2 of 4 independent searches ended within 0.01 J/m² of PET-MAD's lowest. r²SCAN relaxed 14 forms, and the lowest that kept both leads' crystals whole is given. The faces, their orientation and the repeat were chosen, and the foreign atoms were kept at the join and from forming a gas's molecules, so their loss wasn't tried.", "resistance": "Landauer transmission at zero bias between two semi-infinite perfect crystals, from plane-wave PAW DFT in our DFT code, in r²SCAN, PBEsol and LAK (the meta-GGA of Lebeda, Aschebrock and Kümmel), all on one structure. The junction's potential comes from a slab of 215 atoms, with about 15 Å or more of each crystal, k-points that span 38 Å or more, a Gaussian smearing of 0.1 eV and no search for lower electronic states. Each crystal's potential comes from a bulk run of its own. The plane waves fade out smoothly around 480 eV in r²SCAN, 390 eV in PBEsol and 570 eV in LAK. The conductance per area, G, is averaged over the electrons' energies at 300 K, with the atoms at rest, and is summed over 74 inequivalent k-points in r²SCAN, on a fixed mesh of 12×12. With G₁ and G₂ the perfect crystals' ballistic conductances, the specific resistance is 1/G − (1/G₁ + 1/G₂)/2, a formula that takes the arriving electrons' directions to be randomised. 1 fΩ m² is 10⁻¹⁵ Ω m².", "adhesion": "The work of separation is the least that was found for a cut at the join, with the foreign atoms free to take any place on either face, so a fast crack may need more. The leads' atoms only relax after each such move, though that can rebuild a face. None comes from or goes to the bulk on parting, so the faces keep any vacancies of the join. The potentials relaxed 696 partings, and r²SCAN their best 6. Those came from two independent searches, whose works agreed within 0.01 J/m². They tried other places for the foreign atoms only in cuts that ran among them or within about a plane of the nearest, though then from any depth, and only relaxed the other cuts. Since that had left out the weakest of their cuts, two more searches tried other places there too, in 630 partings. r²SCAN relaxed 2 of those, and none was over 0.01 J/m² lower. Each half keeps the stack's plane lattice, and was shaken and relaxed by r²SCAN, with no other search for reconstructions. The energies are single points with 26 k-points and 0.15 eV of smearing, extrapolated to none, each with a search for lower electronic states, which tries other magnetic orders in r²SCAN only. PBEsol and RPBE use r²SCAN's structures, scaled evenly to their own mean volume of the two leads."}, "checks_and_errors": {"resistance": "This method missed its lab check. On sharp joins of 27 pairs of elemental metals, the main method differed from the resistances measured in cold, mostly sputtered multilayers by a factor of 1.8 on average, with 16 too high, and several off by over threefold. A magnet counted by a quarter of the sum of its two spins' resistances. Without the 4 pairs that mix most in those samples the mean factor was 1.6. Where two pairs' measurements differ by over 75%, it ordered them rightly 83% of the time. Through a layer of h-BN it was many orders of magnitude under the one measurement, whose transferred sheet may not have been in clean contact. We found no usable measurement for a conducting liner, a residue or a compound's join. As a second code, SIESTA with TBtrans repeated 88 of our smaller junctions in PBEsol, on the same structures and by the same formula. Of those, 53 had a liner or residue, and 81 were drawn at random. It gave no result on 2 more. It hadn't finished 2 more. Our DFT code's whole resistance differed from SIESTA's by a median 1.9%, and by at most 17%.", "adhesion": "Works of adhesion missed our lab check, on 12 similar pairs, nearly all with Cu. Clean cells at 0 K differed from the measurements, most of which were made hot, by 99% of their size on average (10 too high).", "our_tests_of_these_stacks": "In 12 stacks, longer leads with refined k-points moved the resistance by under 4%, but by 9% through graphene. In eight, denser k-points moved the work by under 1%. The structure is far less sure. Nearly tied forms have differed twofold in resistance. In ten such joins a repeat of 1.6 to 2 times the area, with nearly the same amount, changed the resistance by a median 11% and by up to 33%. It changed the work by a median 11% and by up to 43%, except that the weakest join's doubled. Those changes include any misses of the searches. In 12 drawn at random, a search of twice the effort from another seed ended over 0.01 J/m² lower twice and higher twice, by up to 0.09 J/m² (about 4% of a typical work). ", "limits": "A join with foreign atoms is in the lowest form that was found with the conductors' faces free to rearrange, and not as a process would leave it. Leads of one conductor are aligned or twinned, so their clean join has no ordinary grain boundary and little or no resistance, whereas two conductors' has its own. The repeat is too small for wide islands. Semilocal functionals can make an oxide or a halide conduct too well."}, "layers_in_r²SCAN": {"lower Mo": {"crystal": "bcc", "surface_cells": 9, "principal_strains_in_the_plane_percent": [2.5, 2.5], "strain_along_the_normal_percent": -2.2}, "C": {"atoms": {"C": 5}, "atoms_per_nm2": 7.5, "range_of_their_heights_A": 2.16}, "upper NiAl": {"crystal": "CsCl type", "surface_cells": 6, "principal_strains_in_the_plane_percent": [-2.4, -2.4], "strain_along_the_normal_percent": 1.5, "least_angle_between_its_closest_rows_and_those_of_the_crystal_below_deg": 16}, "atoms_added_to_the_lower_and_the_upper_lead's_perfect_face": [0, 0]}, "resistance": {"by_method": {"r²SCAN": {"specific_resistance_fOhm_m2": 1.4, "conductance_per_fOhm_m2": 0.4297, "perfect_crystal's_ballistic_conductance_per_fOhm_m2": {"lower Mo": 1.11, "upper NiAl": 1.06}, "percent_of_channels_reflected": {"lower Mo": 61.4, "upper NiAl": 59.3}, "percent_that_must_reflect_for_want_of_a_channel_at_the_same_wavevector_of_this_cell": {"lower Mo": 14.0, "upper NiAl": 9.0}, "change_in_the_resistance_on_every_other_k_point_percent": -0.6}, "PBEsol": {"specific_resistance_fOhm_m2": 1.34, "conductance_per_fOhm_m2": 0.4455, "perfect_crystal's_ballistic_conductance_per_fOhm_m2": {"lower Mo": 1.16, "upper NiAl": 1.06}, "percent_of_channels_reflected": {"lower Mo": 61.5, "upper NiAl": 58.0}, "percent_that_must_reflect_for_want_of_a_channel_at_the_same_wavevector_of_this_cell": {"lower Mo": 14.0, "upper NiAl": 6.0}, "change_in_the_resistance_on_every_other_k_point_percent": -0.5}, "LAK": {"specific_resistance_fOhm_m2": 1.48, "conductance_per_fOhm_m2": 0.4134, "perfect_crystal's_ballistic_conductance_per_fOhm_m2": {"lower Mo": 1.08, "upper NiAl": 1.05}, "percent_of_channels_reflected": {"lower Mo": 61.7, "upper NiAl": 60.7}, "percent_that_must_reflect_for_want_of_a_channel_at_the_same_wavevector_of_this_cell": {"lower Mo": 12.0, "upper NiAl": 10.0}, "change_in_the_resistance_on_every_other_k_point_percent": -0.1}}, "range_across_methods_as_percent_of_their_mean": 9.9, "what_it_adds_to_a_via_of_10_by_10_nm_in_r²SCAN_ohm": 14.0}, "adhesion": {"the weakest cut": {"work_of_separation_J_m2": {"r²SCAN": 3.29, "PBEsol": 3.36, "RPBE": 2.65}, "C_atoms_on_each_half": {"lower": 5, "upper": 0}, "outer_layers_of_each_relaxed_half_ending_at_its_face": {"lower": "4 C / 9 Mo / 1 C / 6 Al + 6 Ni", "upper": "6 Al + 6 Ni / 6 Al + 6 Ni"}, "work_functions_of_the_parted_faces_in_r²SCAN_eV": {"lower half": 4.73, "upper half": 4.77}}}, "the_last_work_in_two_codes_by_r²SCAN_on_the_relaxation's_k_points_J_m2": {"VASP": 3.36, "our DFT code": 3.34}, "other_low_forms": [{"r²SCAN_energy_over_the_given_form_J_m2": 0.018, "r²SCAN_specific_resistance_fOhm_m2": 1.38}, {"r²SCAN_energy_over_the_given_form_J_m2": 0.046, "r²SCAN_specific_resistance_fOhm_m2": 1.36}], "with_copper_for_comparison": {"Cu(111) | about 7.5 C atoms per nm² | Cu(111)": {"specific_resistance_fOhm_m2": {"r²SCAN": 0.567, "PBEsol": 0.557, "LAK": 0.581}, "work_of_separation_J_m2": {"r²SCAN": 2.4, "PBEsol": 2.69, "RPBE": 1.56}}}, "bonds_and_charges_in_r²SCAN": {"C": {"its_atoms": {"C": {"atoms": 5, "mean_bader_charge_e": -1.53}}, "their_neighbours": {"C-C": {"shortest_A": 2.78}, "C-Al": {"shortest_A": 2.33, "within_2.36_A": {"for_each_atom": 0.2, "mean_A": 2.33}}, "C-Ni": {"shortest_A": 1.99, "within_2.47_A": {"for_each_atom": 0.4, "mean_A": 2.02}}, "C-Mo": {"shortest_A": 2.02, "within_2.65_A": {"for_each_atom": 5.6, "mean_A": 2.12}}}, "the_leads'_atoms_within_its_range_of_heights": {"Mo": {"atoms": 9, "mean_bader_charge_e": 0.39}}, "the_leads'_atoms_that_it_touches_beyond_that_range": {"Mo": {"atoms": 8, "mean_bader_charge_e": 0.39}, "Ni": {"atoms": 2, "mean_bader_charge_e": -1.47}, "Al": {"atoms": 1, "mean_bader_charge_e": 1.88}}}, "the leads' deeper relaxed planes": {"lower Mo": {"Mo": {"atoms": 10, "mean_bader_charge_e": 0.0}}, "upper NiAl": {"Ni": {"atoms": 12, "mean_bader_charge_e": -2.03}, "Al": {"atoms": 12, "mean_bader_charge_e": 2.01}}}, "net_bader_charge_e_per_nm2": {"C": -11.5}}, "notes": ["From the bottom up, the repeat's layers of atoms around the C are 9 Mo / 9 Mo / 4 C / 9 Mo / 1 C / 6 Al + 6 Ni / 6 Al + 6 Ni, with 2.2, 1.2, 1.2, 1.0, 1.3 and 2.1 Å between their mean heights. The plane there that the fewest bonds between the leads' atoms cross has 69% as many as in the lower crystal, counting a bond as fading from 2.79 to 3.12 Å."], "structure": {"about": "The relaxed slab. Its first 18 atoms and its next 24 are perfect crystal, which the lower and the upper lead continue.", "cell_A": [[8.3886, 0.0, 0.0], [-2.7962, 7.9089, 0.0], [0.0, 0.0, 33.0]], "atoms_A": [["Mo", 3.728, 5.273, 8.679], ["Mo", 5.592, 0.0, 8.679], ["Mo", 4.66, 2.636, 8.679], ["Mo", -1.864, 5.273, 8.679], ["Mo", 0.0, 0.0, 8.679], ["Mo", -0.932, 2.636, 8.679], ["Mo", 0.932, 5.273, 8.679], ["Mo", 2.796, 0.0, 8.679], ["Mo", 1.864, 2.636, 8.679], ["Mo", 4.66, 6.591, 6.5], ["Mo", 6.524, 1.318, 6.5], ["Mo", 5.592, 3.954, 6.5], ["Mo", -0.932, 6.591, 6.5], ["Mo", 0.932, 1.318, 6.5], ["Mo", 0.0, 3.954, 6.5], ["Mo", 1.864, 6.591, 6.5], ["Mo", 3.728, 1.318, 6.5], ["Mo", 2.796, 3.954, 6.5], ["Ni", 0.111, 3.078, 23.954], ["Ni", 4.771, 1.76, 23.954], ["Ni", 1.043, 0.442, 23.954], ["Ni", 2.907, 7.033, 23.954], ["Ni", -0.821, 5.715, 23.954], ["Ni", 3.839, 4.396, 23.954], ["Al", 6.169, 3.737, 23.954], ["Al", 2.441, 2.419, 23.954], ["Al", 7.101, 1.101, 23.954], ["Al", 0.577, 7.692, 23.954], ["Al", 5.237, 6.374, 23.954], ["Al", 1.509, 5.056, 23.954], ["Ni", 6.635, 2.419, 26.009], ["Ni", 2.907, 1.101, 26.009], ["Ni", 4.771, 7.692, 26.009], ["Ni", 1.043, 6.374, 26.009], ["Ni", 5.703, 5.056, 26.009], ["Ni", 1.975, 3.737, 26.009], ["Al", 4.305, 3.078, 26.009], ["Al", 0.577, 1.76, 26.009], ["Al", 5.237, 0.442, 26.009], ["Al", -1.287, 7.033, 26.009], ["Al", 3.373, 5.715, 26.009], ["Al", -0.355, 4.396, 26.009], ["Mo", 1.542, 0.703, 15.592], ["Mo", 0.432, 3.25, 15.627], ["Mo", -0.431, 5.91, 15.622], ["Mo", 4.11, 1.429, 15.354], ["Mo", 2.955, 3.902, 15.403], ["Mo", 2.172, 6.618, 15.349], ["Mo", 6.822, 1.06, 15.37], ["Mo", 5.86, 3.781, 15.339], ["Mo", 5.228, 6.279, 15.578], ["Mo", 1.947, 2.511, 13.196], ["Mo", 1.017, 5.138, 13.2], ["Mo", 0.048, 7.812, 13.099], ["Mo", 4.7, 2.665, 13.052], ["Mo", 3.788, 5.275, 13.169], ["Mo", 5.479, 0.109, 12.941], ["Mo", -0.972, 2.746, 12.986], ["Mo", -1.884, 5.361, 12.985], ["Mo", 8.284, 0.057, 13.053], ["Mo", 2.801, 3.94, 10.905], ["Mo", 1.875, 6.556, 10.882], ["Mo", 3.701, 1.332, 10.856], ["Mo", 5.572, 3.966, 10.845], ["Mo", 4.636, 6.585, 10.842], ["Mo", 6.521, 1.323, 10.815], ["Mo", 0.023, 3.952, 10.868], ["Mo", -0.918, 6.594, 10.861], ["Mo", 0.949, 1.319, 10.877], ["Ni", 5.753, 5.045, 17.788], ["Ni", 1.969, 3.739, 17.864], ["Ni", 6.636, 2.428, 17.614], ["Ni", 2.898, 1.167, 17.845], ["Ni", 4.753, 7.729, 17.684], ["Ni", 1.063, 6.309, 17.854], ["Al", 3.41, 5.674, 17.657], ["Al", -0.373, 4.375, 17.888], ["Al", 4.333, 3.087, 17.675], ["Al", 0.541, 1.775, 17.866], ["Al", 5.234, 0.42, 17.671], ["Al", -1.318, 7.06, 17.863], ["Ni", 3.832, 4.394, 19.787], ["Ni", 0.115, 3.07, 19.922], ["Ni", 4.746, 1.747, 19.759], ["Ni", 1.041, 0.452, 19.878], ["Ni", 2.883, 7.019, 19.753], ["Ni", -0.831, 5.717, 19.876], ["Al", 1.511, 5.048, 19.897], ["Al", 6.156, 3.714, 19.823], ["Al", 2.443, 2.427, 19.891], ["Al", 7.075, 1.098, 19.798], ["Al", 0.574, 7.691, 19.875], ["Al", 5.214, 6.378, 19.819], ["Ni", 1.973, 3.735, 21.936], ["Ni", 6.633, 2.413, 21.891], ["Ni", 2.901, 1.096, 21.929], ["Ni", 4.758, 7.69, 21.892], ["Ni", 1.031, 6.374, 21.926], ["Ni", 5.686, 5.052, 21.896], ["Al", -0.37, 4.398, 21.921], ["Al", 4.307, 3.072, 21.876], ["Al", 0.568, 1.75, 21.925], ["Al", 5.234, 0.44, 21.865], ["Al", -1.302, 7.029, 21.912], ["Al", 3.367, 5.718, 21.875], ["C", -1.556, 6.996, 14.306], ["C", 3.917, 7.127, 14.297], ["C", 0.576, 7.646, 16.457], ["C", 0.222, 1.693, 14.31], ["C", -0.673, 4.324, 14.294]]}, "run_times": ["r²SCAN relaxation of a bulk crystal, in our DFT code, 2 runs (1 to 2 atoms): 5 to 6 s each on 8 vCPUs (AMD EPYC).", "r²SCAN relaxation of the bulk crystals on their common plane lattice, in our DFT code (2 atoms): 39 s on 16 vCPUs (Intel Xeon 6975P-C).", "search for the stack's forms with the learned potentials PET-MAD-XS and PET-MAD, 4 runs (110 atoms): 1,250 to 3,990 s each on 16 vCPUs (AMD EPYC, Intel Xeon).", "r²SCAN relaxation of the stack, in our DFT code, 14 runs (108 to 110 atoms): 475 to 1,754 s each on 16 vCPUs (AMD EPYC, AMD EPYC 9755, Intel Xeon, Intel Xeon 6975P-C).", "r²SCAN single point of a strained bulk crystal, in our DFT code, 2 runs (1 to 2 atoms): 46 to 59 s each on 16 vCPUs (AMD EPYC 9755, Intel Xeon).", "r²SCAN single point, in our DFT code, 3 runs (110 atoms): 52 to 64 s each on one H100.", "search for the weakest cut with the learned potentials PET-MAD-XS and PET-MAD, 4 runs (110 atoms): 196 to 327 s each on 16 vCPUs (AMD EPYC, Intel Xeon).", "r²SCAN relaxation of one of the parted halves, in our DFT code, 16 runs (48 to 62 atoms): 45 to 508 s each on 16 vCPUs (AMD EPYC, Intel Xeon).", "r²SCAN single point, in our DFT code, 2 runs (48 to 62 atoms): 300 to 665 s each on 16 vCPUs (AMD EPYC).", "PBEsol relaxation of a bulk crystal, in our DFT code (1 atoms): 5 s on 16 vCPUs (AMD EPYC).", "PBEsol relaxation of a bulk crystal, in our DFT code (2 atoms): 8 s on 8 vCPUs (AMD EPYC).", "PBEsol single point, in our DFT code, 2 runs (48 to 62 atoms): 268 to 362 s each on 16 vCPUs (AMD EPYC, Intel Xeon).", "RPBE relaxation of a bulk crystal, in our DFT code (1 atoms): 4 s on 16 vCPUs (AMD EPYC).", "RPBE relaxation of a bulk crystal, in our DFT code (2 atoms): 11 s on 8 vCPUs (AMD EPYC).", "RPBE single point, in our DFT code, 2 runs (48 to 62 atoms): 373 to 579 s each on 16 vCPUs (Intel Xeon).", "PBEsol single point, in our DFT code (110 atoms): 30 s on one H100.", "RPBE single point, in our DFT code (110 atoms): 33 s on one H100.", "r²SCAN transmission in our DFT code, 3 runs (215 atoms): 102 to 119 s each on one H100.", "PBEsol transmission in our DFT code (215 atoms): 81 s on one H100.", "LAK transmission in our DFT code (215 atoms): 113 s on one H100."]}